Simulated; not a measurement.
{"formula": "NiTcI6", "space_group": "P-31m", "property": "magnetic ground state among collinear orders", "method": {"name": "r²SCAN+U+rVV10 (U = 2.4 eV on Ni)", "program": "dft", "known_error": "On oxides and halides with a U in our tests, it told rightly whether a magnet has a net moment or is an antiferromagnet in 158 of 184, missed measured ordered moments by 0.3 μB on average, and gave an order to 10 of 11 that really have none. Its competing phases and elements may have used any of our builds. Put on one zero, their energies agreed within 0.13 meV per atom in nine of ten, but about one magnetic run in fifty ended in another state."}, "notes": ["The moments are spins alone, and a site's is that within a sphere whose radius is about 0.4 of its atom's shortest bond. That holds only a third to three quarters of a 4d or 5d ion's spin.", "The values with spin–orbit coupling rest on a further run, with no atom moved and the spins started along c. All the others leave it out.", "With spin–orbit coupling a gap in r²SCAN+U+rVV10 is usually too narrow, so it needn't be nearer the real one than the gap without."], "caution": "Some of these results are doubtful; see the notes after them.", "values": {"magnetic_order": "antiferromagnetic", "kind_of_order_is_decided_in_this_method": true, "net_moment_μB_per_formula_unit": 0.0, "site_moments_μB": {"Ni": [1.47, -1.47], "Tc": [2.26, -2.26]}, "with_spin_orbit": {"sizes_of_spin_moments_μB": {"Ni": 1.46, "Tc": 2.24}}, "without_it_on_the_same_k_points": {"sizes_of_spin_moments_μB": {"Ni": 1.47, "Tc": 2.26}}, "list_of_orders": [{"order": "the ground state's order (spins opposed in all of the Ni–Tc pairs at 3.30 Å, none of the Ni–Ni pairs at 6.60 Å and 2/3 at 7.01 Å)", "energy_meV_per_magnetic_atom": -31}, {"order": "Ni opposed to Tc (spins opposed in all of the Ni–Tc pairs at 3.30 Å, none of the Ni–Ni pairs at 6.60 Å and none at 7.01 Å)", "energy_meV_per_magnetic_atom": -30}, {"order": "spins opposed in half of the Ni–Tc pairs at 3.30 Å, all of the Ni–Ni pairs at 6.60 Å and 2/3 at 7.01 Å", "energy_meV_per_magnetic_atom": -24}, {"order": "parallel spins", "energy_meV_per_magnetic_atom": 0}]}, "structure": {"cell": {"a": 6.997, "c": 6.582}, "sites": [["Ni", "1a", 0, 0, 0], ["Tc", "1b", 0, 0, 0.5], ["I", "6k", 0.3132, 0, 0.2524]], "relaxed_in": "r²SCAN+U+rVV10 (U = 2.4 eV on Ni)", "starting_structure": "a calculated one from the Alexandria database"}, "ground_state": {"method": "r²SCAN+U+rVV10", "program": "dft", "energy_above_hull_meV_per_atom": 21}, "notes_on_the_results": {"notes": ["By their coarse meshes of k-points, the list's energies can be several meV off.", "The crystal's relaxation began in space group C2/m with 8 atoms in the primitive cell, and ended within 0.03 Å of the higher symmetry of space group P-31m.", "Spins are opposed in all of the Ni–Tc pairs at 3.29 Å. The spins form alternating (102) layers, 2.9 Å apart.", "This is the lowest state found from 14 collinear starts. The list's distances and energies, per Ni or Tc atom, are from rougher runs with fewer k-points, on the structure relaxed from parallel spins. With the two compared states relaxed and with the full k-points, this state lies 32 meV per Ni or Tc atom below parallel spins. The list leaves out further states, from −24 up.", "The ground state's band edges weren't searched for again with spin–orbit coupling, so its gap with that may be too wide.", "The crystal has moments on Tc, which has no U, and in our tests on such compounds the gap in r²SCAN+U+rVV10 was typically a third of HSE06's."]}}